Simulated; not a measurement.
{"formula": "YGaSe2", "space_group": "R-3m", "property": "relaxed structure and formation energy", "method": {"name": "r²SCAN+rVV10", "program": "dft"}, "notes": ["A learned potential took the relaxation's first steps, and DFT finished it. No distortion of lower symmetry was looked for, except any that an order of spins or orbitals brings, so the crystal may be unstable against one.", "The hull is built from a list of measured and predicted phases of these elements, in the same method. Most of those were relaxed by a learned potential and then loosely by DFT, which in a few left the potential's cell as it was.", "In our tests the cohesive energies of 22 transition metals missed by 0.4 eV per atom on average, and a compound carries its elements' errors in proportion.", "The formation energy is relative to hcp Y (ferromagnetic in r²SCAN+rVV10, unlike the real metal; the moments lower that metal by about 40 meV per Y atom), α-Ga and trigonal Se.", "Our list of phases has no other structure of this formula, so none was compared."], "caution": "Some of these results are doubtful; see the notes after them.", "structure": {"cell": {"a": 4.09, "c": 21.554}, "sites": [["Y", "3a", 0, 0, 0], ["Ga", "3b", 0, 0, 0.5], ["Se", "6c", 0, 0, 0.2579]], "relaxed_in": "r²SCAN+rVV10", "before_relaxation": {"source": "a calculated one from the Alexandria database", "space_group": "R-3m", "cell": {"a": 4.127, "c": 21.804}, "sites": [["Y", "3a", 0, 0, 0], ["Ga", "3b", 0, 0, 0.5], ["Se", "6c", 0, 0, 0.2584]]}}, "values": {"formation_energy_eV_per_atom": -1.409, "energy_above_hull_meV_per_atom": 130, "cohesive_energy_eV_per_atom": 4.6, "band_gap_eV": 0.59, "gap_is_direct": false, "least_direct_gap_eV": 1.63, "density_g_per_cm3": 5.05, "volume_Å3_per_atom": 26.02, "magnetic_order": "none", "dimensions_of_bonding": 3, "is_polar": false, "nearest_neighbours_Å": {"Y–Se": 2.87, "Ga–Se": 3.07}, "neighbours": {"Y": "6 Se at 2.87 Å [YSe₆ octahedron]", "Ga": "6 Se at 3.07 Å [GaSe₆ octahedron, angles 83 to 97°]", "Se": "3 Y at 2.87 Å and 3 Ga at 3.07 Å"}, "lowest_mixture_of_other_formulas": [{"formula": "Y2Se3", "space_group": "Fddd", "share_of_atoms": 0.625, "formation_energy_eV_per_atom": -2.192, "structure_is_from": "the Materials Project"}, {"formula": "GaSe", "space_group": "R3m", "share_of_atoms": 0.25, "formation_energy_eV_per_atom": -0.676, "structure_is_from": "the Materials Project"}, {"formula": "Ga", "share_of_atoms": 0.125}], "energy_above_that_mixture_meV_per_atom": 130}, "notes_on_the_results": {"notes": ["With a gap as narrow as this crystal's, r²SCAN+rVV10 can put the wrong valley lowest, as it does in Ge.", "Through its 6 Se, Y shares edges with 6 Y and 6 Ga, and corners with 6 Ga. Through its 6 Se, Ga shares edges with 6 Y and 6 Ga, and corners with 6 Y.", "The relaxed crystal is itself among the listed phases, one built by analogy with a form of TlYSe₂.", "No moments survive from a start with parallel spins.", "The band gap is indirect, from the zone-boundary point k = (0, 0, 1.5) to the zone-boundary point k = (0, 0.5, 1). The least direct gap lies at the zone-boundary point k = (0, 0, 1.5). Here k is in the reciprocal axes of the conventional cell.", "At its size, the gap in r²SCAN+rVV10 is typically 20 to 40% too narrow, by our tests, and can be under half the real one."], "on_the_method": {"known_error": "On compounds with a large volume per atom in our tests, it missed measured formation enthalpies by 0.06 eV per atom and volumes by 1.7% on average. Its competing phases and elements may have used any of our builds. Put on one zero, their energies agreed within 0.13 meV per atom in nine of ten, but about one magnetic run in fifty ended in another state."}}, "run_times": {"relaxation_and_ground_state": ["The learned potential PET-MAD, first guess at the structure, which DFT may not use (4 atoms): 10 s on 4 vCPUs (Intel Xeon).", "r²SCAN+rVV10 single point (4 atoms, 108 k-points, spin-polarised): 7 s on 4 vCPUs (AMD EPYC).", "r²SCAN+rVV10 relaxation, 2 runs (4 atoms): 9 s (108 k-points, 6 steps) and 11 s (392 k-points, 4 steps) on 4 vCPUs (AMD EPYC).", "r²SCAN+rVV10 single point with band energies, 3 runs (4 atoms, 256 k-points): from 6 s (bands at 12 k-points) to 10 s (bands at 150 k-points) on 4 vCPUs (AMD EPYC), summing to 23 s.", "Together these used 4.0 vCPU-minutes."]}}